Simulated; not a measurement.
{"formula": "In2O3", "crystal": "In2O3", "space_group": "Ia-3", "property": "how much a point defect lowers the lattice thermal conductivity", "of": {"defect": "H between the atoms", "charge": 1, "unpaired_electrons": 0, "masses_amu": {"H": 1.0}, "1e20_per_cm3_as_percent_of_the_atoms": 0.13}, "series": ["Defects between the atoms in In2O3, at a charge of +1, as scatterers of heat", "H between the atoms in In2O3, at each charge, as a scatterer of heat", "H between the atoms in different crystals, at a charge of +1, as a scatterer of heat"], "method": {"programs": "VASP 6.6.1 for the forces, phono3py 4.13 for three-phonon scattering and the Boltzmann equation, FourPhonon 1.3 for four-phonon scattering, and our own scripts for the sum over the three lowest branches, isotope scattering (by Tamura's formula), relaxations, force constants and T-matrix", "steps": ["The defect's spin and starting structure were taken from a separate search of ours in VASP, among several structures. By that search's energies in r²SCAN, set against HSE06's band edges, this is its stable charge for Fermi levels from 0 to 2.58 eV above the valence-band top, in a gap of 2.61 eV.", "It was relaxed in r²SCAN in supercells of 80 and 160 sites, and from r²SCAN's structure in HSE06 and in PBEsol in 80, each at that method's own lattice constants, in a uniform background charge. Its distances and stretching constants are given for the large supercell in r²SCAN, and for the small one in the other two.", "In each of those, force constants were calculated for the guest and its first neighbours, and for any far-moved or spin-bearing atoms and their neighbours, by moves of ±0.02 Å, with symmetry used for equivalent atoms. In r²SCAN's small supercell that was done for the nearest 16 atoms, out to about the second neighbours, and every method takes the outer ones' part from there. HSE06 and PBEsol take the change from the small supercell to the large one from r²SCAN. Further out, to about 9 Å, the change in the force constants comes from the defect's strain and the pure crystal's third-order constants.", "Each phonon's rate of scattering is the T-matrix's, which holds to all orders for one defect in an endless crystal (after Mingo and others, 2010). It's averaged over the defect's orientations, multiplied by the concentration, and added to the phonon's other rates. A rate that is given for a frequency is a weighted mean over the phonons within about 12% of it, each scaled to it as the fourth power (or within about 20% and as the square, for the pure crystal's). So near a sharp resonance it can be far from the rate at that very frequency. Mass and bonds interfere, so their separate parts don't add up to the whole. A resonance here is a frequency at which one scattering channel's phase shift rises through an odd multiple of π/2, where that channel scatters as strongly as it can. It may be sharp or very broad, and is counted only if the shift goes on by at least 0.1π before it falls back. The shifts are found with the crystal's spectrum smoothed over about 0.2% of its highest frequency, so a resonance that needs a sharper feature of that spectrum, such as a flat band's edge, isn't counted. In 200 tests on coarser grids of frequencies and wavevectors, 96% gave the same result within 3%. In the others the lowest resonance moved by up to 60%, or was found on only one grid.", "The pure crystal was relaxed in each method, at 0 K and with no thermal expansion. HSE06's was relaxed in r²SCAN with the hybrid's change in the forces and stress added, as found in a supercell of 80 atoms.", "Its harmonic force constants come from moving each atom by ±0.02 Å, in r²SCAN in a supercell of 160 atoms. HSE06's and PBEsol's are those, plus the method's own difference from r²SCAN in 80 atoms. Each supercell has one k-point, away from Γ, and a cutoff of 420 eV. The dipoles' long-range part has VASP's Born charges in PBEsol, and the electronic permittivity in r²SCAN from our DFT code. It's multiplied by 1.06 in HSE06 and 0.88 in PBEsol, as fitted to their distant force constants.", "Its third- and fourth-order constants were fitted to the forces in small, randomly shaken supercells, in r²SCAN and in PBEsol. HSE06 has no fit of its own. It takes r²SCAN's, with the third order multiplied by 1.03, the ratio of the two methods' cubic forces in one shaken supercell.", "The conductivity is the lattice's alone, with three-phonon, four-phonon and natural isotope scattering, and is a mean over directions unless one is named. Relaxation times were summed over a mesh of 343 wavevectors, except in the three lowest branches, which our own script summed over 6,000 distinct ones that crowd towards Γ. There the three- and four-phonon rates are interpolated, with the three-phonon ones near Γ calculated on meshes two and four times as fine. For longer waves than were calculated, both are taken to fall as the square of the frequency. What the full solution of the Boltzmann equation adds to the relaxation times' result was taken from a mesh of 125 wavevectors, and the tunnelling between branches was added."], "known_error": "This method missed our pass mark against measurements at 300 K. For 11 impurities that give few free carriers, r²SCAN's added thermal resistivity is typically off by a factor of 1.6, either way, where the mark was 1.5. The worst three are off by 2.5 to 3, and the conductivity itself typically by 22%. Of 21 pairs of their samples that differ clearly, 15 are in the right order. A twelfth impurity gave no result. No oxide or interstitial is in that check. It's much worse for dopants that give free carriers. For five in Si, 3C-SiC and GaN, the measured added resistivity is typically four times r²SCAN's, and can be far more, probably because the carriers' own scattering is left out. So these values aren't those of a crystal with that many free carriers. The change in the force constants is cut off beyond the nearest atoms, in every method alike. Against r²SCAN's own forces for a frozen sound wave, on ten dopants, that put the bonds' part of the scattering off by about 10% in the middle of the acoustic band, and by a typical factor of 1.5 (2.7 at worst) at the lowest frequencies tested, either way. Against published calculations of 12 defects, r²SCAN's added resistivity is within 40% for nine. For three shallow dopants it's about two to four times smaller than theirs, which we haven't explained."}, "results": {"r²SCAN": {"mean_conductivity_at_300_K_without_free_carriers_W_per_m_K": {"pure": 12.9, "1e17 per cm³": 12.9, "1e18 per cm³": 12.9, "1e19 per cm³": 12.8, "1e20 per cm³": 12.2, "1e21 per cm³": 9.39}, "defects_per_cm3_that_lower_it_by": {"a tenth": 2.2e+20, "half": "over 1e21"}, "with_1e20_defects_per_cm3": {"fall_at_300_K_percent": 5.1, "added_thermal_resistivity_at_300_K_m_K_per_kW": 4.1, "conductivity_at_300_K_with_part_of_the_scattering_W_per_m_K": {"the change of the bonds alone, as if the guest had no mass": 12.2}, "other_conductivities_W_per_m_K": {"at 200 K": {"pure": 22.4, "with_defects": 20.4}, "at 400 K": {"pure": 9.29, "with_defects": 8.96}, "at 600 K": {"pure": 6.12, "with_defects": 5.99}, "with boundaries that limit free paths to 20 nm, at 300 K": {"pure": 3.85, "with_defects": 3.68}, "with boundaries that limit free paths to 100 nm, at 300 K": {"pure": 6.41, "with_defects": 6.04}, "with boundaries that limit free paths to 1000 nm, at 300 K": {"pure": 10.1, "with_defects": 9.56}}, "below_which_half_of_the_heat_is_carried_by_relaxation_times_at_300_K": {"frequency_THz": {"pure": 1.6}, "free_path_nm": {"pure": 140}}, "mean_scattering_rates_of_phonons_at_300_K_per_ns": {"0.5 THz": {"by_the_defects": 0.01, "by_their_bonds_alone": 0.01, "in_the_pure_crystal": 4.0}, "1 THz": {"by_the_defects": 0.17, "by_their_bonds_alone": 0.17, "in_the_pure_crystal": 14}, "1.5 THz": {"by_the_defects": 1.0, "by_their_bonds_alone": 1.0, "in_the_pure_crystal": 30}, "2 THz": {"by_the_defects": 4.3, "by_their_bonds_alone": 4.3, "in_the_pure_crystal": 52}, "3 THz": {"by_the_defects": 21, "by_their_bonds_alone": 21, "in_the_pure_crystal": 110}, "4 THz": {"by_the_defects": 26, "by_their_bonds_alone": 26, "in_the_pure_crystal": 190}}}, "lowest_resonance": "none up to 4.8 THz, below which over 90% of the pure crystal's heat is carried", "the_guest's_neighbours": [{"to": "1 O", "distance_Å": 0.99, "stretching_constant_eV_per_Å2": 37.0}, {"to": "1 O", "distance_Å": 1.77, "stretching_constant_eV_per_Å2": -1.7}, {"to": "1 In", "distance_Å": 2.27, "stretching_constant_eV_per_Å2": 3.0}, {"to": "2 O", "distance_Å": 2.57, "stretching_constant_eV_per_Å2": -0.4}, {"to": "1 In", "distance_Å": 2.57, "stretching_constant_eV_per_Å2": 1.8}, {"to": "1 In", "distance_Å": 2.6, "stretching_constant_eV_per_Å2": 1.7}], "principal_stiffnesses_against_moving_that_atom_alone_eV_per_Å2": {"H": [2.7, 3.8, 37.8]}}, "HSE06": {"mean_conductivity_at_300_K_without_free_carriers_W_per_m_K": {"pure": 12.3, "1e17 per cm³": 12.3, "1e18 per cm³": 12.3, "1e19 per cm³": 12.2, "1e20 per cm³": 11.8, "1e21 per cm³": 9.26}, "defects_per_cm3_that_lower_it_by": {"a tenth": 2.7e+20, "half": "over 1e21"}, "with_1e20_defects_per_cm3": {"fall_at_300_K_percent": 4.4, "added_thermal_resistivity_at_300_K_m_K_per_kW": 3.7, "conductivity_at_300_K_with_part_of_the_scattering_W_per_m_K": {"the change of the bonds alone, as if the guest had no mass": 11.8}, "other_conductivities_W_per_m_K": {"at 200 K": {"pure": 21.1, "with_defects": 19.5}, "at 400 K": {"pure": 8.93, "with_defects": 8.66}, "at 600 K": {"pure": 5.99, "with_defects": 5.88}, "with boundaries that limit free paths to 20 nm, at 300 K": {"pure": 3.85, "with_defects": 3.69}, "with boundaries that limit free paths to 100 nm, at 300 K": {"pure": 6.29, "with_defects": 5.97}, "with boundaries that limit free paths to 1000 nm, at 300 K": {"pure": 9.77, "with_defects": 9.29}}, "below_which_half_of_the_heat_is_carried_by_relaxation_times_at_300_K": {"frequency_THz": {"pure": 1.6}, "free_path_nm": {"pure": 130}}, "mean_scattering_rates_of_phonons_at_300_K_per_ns": {"0.5 THz": {"by_the_defects": 0.0091, "by_their_bonds_alone": 0.0091, "in_the_pure_crystal": 4.2}, "1 THz": {"by_the_defects": 0.16, "by_their_bonds_alone": 0.16, "in_the_pure_crystal": 14}, "1.5 THz": {"by_the_defects": 0.89, "by_their_bonds_alone": 0.89, "in_the_pure_crystal": 32}, "2 THz": {"by_the_defects": 3.5, "by_their_bonds_alone": 3.5, "in_the_pure_crystal": 55}, "3 THz": {"by_the_defects": 20, "by_their_bonds_alone": 20, "in_the_pure_crystal": 120}, "4 THz": {"by_the_defects": 27, "by_their_bonds_alone": 26, "in_the_pure_crystal": 210}}}, "lowest_resonance": "none up to 4.8 THz, below which over 90% of the pure crystal's heat is carried", "the_guest's_neighbours": [{"to": "1 O", "distance_Å": 0.99, "stretching_constant_eV_per_Å2": 39.7}, {"to": "1 O", "distance_Å": 1.78, "stretching_constant_eV_per_Å2": -1.8}, {"to": "1 In", "distance_Å": 2.27, "stretching_constant_eV_per_Å2": 3.0}, {"to": "2 O", "distance_Å": 2.57, "stretching_constant_eV_per_Å2": -0.5}, {"to": "1 In", "distance_Å": 2.57, "stretching_constant_eV_per_Å2": 1.8}, {"to": "1 In", "distance_Å": 2.59, "stretching_constant_eV_per_Å2": 1.7}], "principal_stiffnesses_against_moving_that_atom_alone_eV_per_Å2": {"H": [2.8, 3.8, 40.1]}}, "PBEsol": {"mean_conductivity_at_300_K_without_free_carriers_W_per_m_K": {"pure": 12.2, "1e17 per cm³": 12.2, "1e18 per cm³": 12.2, "1e19 per cm³": 12.1, "1e20 per cm³": 11.6, "1e21 per cm³": 8.78}, "defects_per_cm3_that_lower_it_by": {"a tenth": 2.1e+20, "half": "over 1e21"}, "with_1e20_defects_per_cm3": {"fall_at_300_K_percent": 5.3, "added_thermal_resistivity_at_300_K_m_K_per_kW": 4.6, "conductivity_at_300_K_with_part_of_the_scattering_W_per_m_K": {"the change of the bonds alone, as if the guest had no mass": 11.6}, "other_conductivities_W_per_m_K": {"at 200 K": {"pure": 21.1, "with_defects": 19.2}, "at 400 K": {"pure": 8.81, "with_defects": 8.48}, "at 600 K": {"pure": 5.85, "with_defects": 5.72}, "with boundaries that limit free paths to 20 nm, at 300 K": {"pure": 3.67, "with_defects": 3.5}, "with boundaries that limit free paths to 100 nm, at 300 K": {"pure": 6.1, "with_defects": 5.73}, "with boundaries that limit free paths to 1000 nm, at 300 K": {"pure": 9.62, "with_defects": 9.05}}, "below_which_half_of_the_heat_is_carried_by_relaxation_times_at_300_K": {"frequency_THz": {"pure": 1.5}, "free_path_nm": {"pure": 130}}, "mean_scattering_rates_of_phonons_at_300_K_per_ns": {"0.5 THz": {"by_the_defects": 0.013, "by_their_bonds_alone": 0.013, "in_the_pure_crystal": 4.2}, "1 THz": {"by_the_defects": 0.22, "by_their_bonds_alone": 0.22, "in_the_pure_crystal": 14}, "1.5 THz": {"by_the_defects": 1.3, "by_their_bonds_alone": 1.3, "in_the_pure_crystal": 31}, "2 THz": {"by_the_defects": 5.4, "by_their_bonds_alone": 5.4, "in_the_pure_crystal": 56}, "3 THz": {"by_the_defects": 23, "by_their_bonds_alone": 23, "in_the_pure_crystal": 120}, "4 THz": {"by_the_defects": 28, "by_their_bonds_alone": 28, "in_the_pure_crystal": 190}}}, "lowest_resonance": "none up to 4.6 THz, below which over 90% of the pure crystal's heat is carried", "the_guest's_neighbours": [{"to": "1 O", "distance_Å": 1.01, "stretching_constant_eV_per_Å2": 31.4}, {"to": "1 O", "distance_Å": 1.72, "stretching_constant_eV_per_Å2": -2.0}, {"to": "1 In", "distance_Å": 2.26, "stretching_constant_eV_per_Å2": 3.0}, {"to": "1 O", "distance_Å": 2.57, "stretching_constant_eV_per_Å2": -0.4}, {"to": "1 O", "distance_Å": 2.59, "stretching_constant_eV_per_Å2": -0.4}, {"to": "1 In", "distance_Å": 2.6, "stretching_constant_eV_per_Å2": 1.7}, {"to": "1 In", "distance_Å": 2.62, "stretching_constant_eV_per_Å2": 1.6}], "principal_stiffnesses_against_moving_that_atom_alone_eV_per_Å2": {"H": [2.8, 3.7, 31.6]}}}, "agreement": "At 300 K, 1e20 of these defects per cm³ lower the mean conductivity by 5.1% in r²SCAN, 4.4% in HSE06 and 5.3% in PBEsol. So the methods roughly agree on the added resistivity, whose largest value is 1.23 times the smallest. None of them has a resonance in the range that was searched.", "structure": {"host": {"cell_in_Å": {"r²SCAN": {"a": 10.176}, "HSE06": {"a": 10.151}, "PBEsol": {"a": 10.17}}, "sites_in_r²SCAN": [["In", "8a", 0.0, 0.0, 0.0], ["In", "24d", 0.2838, 0.0, 0.25], ["O", "48e", 0.0954, 0.1402, 0.6321]], "starting_structure": "a measured one from the Crystallography Open Database"}, "the_guest's_place_in_r²SCAN_as_fractions_of_the_cell": [0.018, 0.231, 0.578], "nearby_atoms_in_r²SCAN_in_Å_from_the_guest_with_x_along_a_and_y_in_the_plane_of_a_and_b": [["H", 0.0, 0.0, 0.0], ["O", 0.61, -0.68, 0.38], ["O", -1.12, 1.27, 0.55], ["In", -0.22, 0.24, 2.25], ["O", 1.23, 1.4, -1.77], ["In", -0.18, -2.41, -0.87], ["O", -1.59, -1.01, -1.76], ["In", 2.44, -0.11, -0.88], ["O", 1.18, -1.38, -2.22], ["In", -0.19, 2.77, -0.81], ["In", -2.75, 0.54, -0.81], ["In", -0.19, 0.2, -3.02], ["O", -1.53, 1.77, -2.21], ["O", -1.52, -1.38, 2.88], ["O", 1.16, 1.78, 2.9], ["O", 1.26, -1.01, 3.23], ["In", 2.08, -2.41, 1.8]]}, "notes": {"on all the methods": ["These values are for this defect alone, spread at random, with no clusters or precipitates. The higher concentrations may be far more than the crystal can dissolve.", "A charged defect comes with free carriers or with other defects that balance its charge, and their own scattering is left out, as is any heat that carriers conduct. For a shallow dopant, the free carriers can scatter more than the dopant does.", "The charge's pull on the ions is included only within the supercell. In 16 tests in r²SCAN, carrying it on to 11 Å by Coulomb's law typically raised the added resistivity by about 10% (from −4 to +21%), so it's probably a little low here, unless other charges screen that pull. The rates at the lowest frequencies typically rose by half, and at most nearly threefold, while some others fell. In 56 more tests it moved the lowest resonance by over 10% in about a tenth, and at most by a factor of two.", "Spin–orbit coupling is left out.", "In r²SCAN, the added resistivity at 1e20 per cm³ changes by 2.9% without the finest mesh of wavevectors, by relaxation times, and by 1.1% if the second neighbours' own force constants come from the strain alone.", "The pure crystal's own force constants and scattering rates were calculated once beforehand, in 3,267 core-hours, which the runs below leave out.", "VASP prints its BRMIX warning once in a charged cell's first, rough run, since that starts from neutral atoms' density. That one is harmless."]}, "run_times": ["r²SCAN relaxation in VASP (81 atoms): 1,014 s on 16 vCPUs (Intel Xeon).", "r²SCAN force constants in VASP, 6 runs (81 atoms): 819 to 3,872 s each on 16 vCPUs (AMD EPYC, Intel Xeon).", "the change in the force constants, and the supercell's stability, 4 runs: 1 to 2 s each on 4 vCPUs (AMD EPYC, Intel Xeon).", "r²SCAN relaxation in VASP (161 atoms): 1,909 s on 32 vCPUs (AMD EPYC).", "r²SCAN force constants in VASP, 8 runs (161 atoms): 1,951 to 8,012 s each on 32 vCPUs (AMD EPYC, Intel Xeon).", "the T-matrix, and the Boltzmann equation in phono3py, 3 runs: 236 to 399 s each on 16 vCPUs (AMD EPYC).", "the scattering's phase shifts, for any resonances, 3 runs: 78 to 123 s each on 16 vCPUs (AMD EPYC, Intel Xeon).", "HSE06 relaxation in VASP (81 atoms): 819 s on 32 vCPUs (AMD EPYC).", "HSE06 force constants in VASP, 9 runs (81 atoms): 1,339 to 2,181 s each on 32 vCPUs (AMD EPYC, Intel Xeon).", "PBEsol relaxation in VASP (81 atoms): 327 s on 16 vCPUs (AMD EPYC).", "PBEsol force constants in VASP, 2 runs (81 atoms): 543 to 2,442 s each on 16 vCPUs (AMD EPYC, Intel Xeon)."]}